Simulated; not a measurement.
{"material": "amorphous Co₆₆B₂₇Fe₇", "nominal_atomic_percent": {"B": 27.0, "Co": 66.0, "Fe": 7.0}, "how_its_cells_were_made": "The learned potential PET-OMat-S 1.0 cooled 4 melts of about 100 atoms (starting temperature 2400 to 2500 K) at 67 to 70 K/ps, with its pressure corrected to DFT's, to 45% of their starting temperature, and then to 300 K in a few ps. VASP, in r²SCAN at one k-point, with collinear spin from a ferromagnetic start, then relaxed each glass's atoms and volume at 0 K. So fast a quench leaves more disorder than a real glass has, and the composition may really crystallise or unmix.", "cell": "Number 2 of 4. One cell's values scatter about the glass's.", "atoms_in_the_cell": {"B": 27, "Co": 67, "Fe": 7}, "structure": {"method": "A learned potential's quench, relaxed in r²SCAN by VASP.", "cubic_cell_side_angstrom": 9.828, "positions_angstrom": {"B": [[0.0, 1.47, 9.74], [7.09, 0.59, 1.54], [0.77, 7.4, 7.01], [0.6, 0.25, 2.77], [2.35, 7.92, 1.36], [8.47, 2.73, 7.54], [4.86, 8.77, 9.29], [5.52, 1.98, 6.63], [6.86, 6.57, 1.41], [1.34, 5.02, 1.06], [9.35, 8.28, 0.79], [1.72, 0.06, 8.46], [0.04, 3.11, 8.63], [0.03, 6.44, 8.42], [4.53, 5.88, 6.41], [8.9, 0.56, 3.78], [4.79, 6.84, 3.75], [0.65, 6.29, 3.41], [0.3, 9.12, 4.23], [3.33, 1.6, 3.29], [0.68, 3.25, 4.33], [4.22, 9.08, 5.83], [3.75, 2.14, 6.53], [8.27, 9.49, 7.34], [8.54, 3.41, 1.67], [2.67, 3.89, 0.13], [7.73, 5.54, 6.2]], "Co": [[0.2, 8.53, 8.54], [9.16, 4.96, 0.51], [1.38, 2.09, 2.81], [8.24, 1.4, 5.73], [4.5, 7.59, 7.51], [1.82, 2.05, 8.92], [4.03, 2.46, 8.55], [0.85, 6.88, 0.41], [0.13, 4.49, 2.8], [6.61, 8.54, 8.18], [2.42, 9.54, 4.61], [0.72, 3.11, 0.83], [2.46, 6.07, 6.84], [6.86, 4.82, 0.38], [4.96, 0.73, 2.19], [2.75, 6.7, 3.05], [8.24, 9.79, 9.65], [8.37, 9.0, 2.38], [7.43, 4.78, 2.8], [2.47, 3.72, 7.05], [6.18, 5.22, 4.77], [6.45, 8.61, 0.88], [6.44, 2.77, 4.45], [7.03, 3.55, 6.51], [2.74, 9.72, 2.36], [6.82, 0.64, 3.61], [8.51, 4.75, 8.08], [3.13, 5.91, 0.7], [4.56, 1.21, 4.93], [0.14, 5.61, 6.49], [0.61, 1.31, 4.86], [2.71, 2.8, 4.81], [6.3, 9.78, 5.95], [5.13, 5.57, 2.25], [8.57, 6.4, 4.47], [4.45, 0.29, 7.53], [4.9, 8.87, 3.88], [1.23, 4.8, 8.78], [0.98, 9.73, 0.66], [4.74, 3.88, 6.32], [3.57, 7.33, 5.23], [2.09, 1.13, 6.72], [4.69, 3.79, 0.77], [9.0, 1.36, 1.69], [2.37, 8.62, 6.91], [8.61, 2.56, 3.57], [6.08, 3.46, 8.59], [0.39, 3.11, 6.5], [6.68, 2.57, 1.85], [8.81, 6.64, 2.09], [2.64, 4.26, 2.46], [4.34, 8.04, 1.58], [3.96, 5.06, 8.42], [4.66, 3.16, 3.12], [8.08, 7.0, 9.5], [3.15, 2.14, 1.21], [0.82, 8.09, 2.58], [6.66, 7.4, 3.2], [3.37, 0.18, 0.02], [8.12, 2.63, 9.61], [0.12, 9.26, 6.24], [1.54, 5.0, 4.75], [8.73, 4.18, 5.07], [3.84, 5.03, 4.47], [9.6, 1.12, 7.85], [6.28, 5.77, 7.6], [1.12, 7.42, 5.0]], "Fe": [[6.13, 7.41, 5.68], [7.0, 1.26, 7.84], [8.35, 7.36, 7.0], [2.77, 7.83, 9.08], [8.09, 8.72, 4.87], [5.36, 6.65, 9.67], [5.68, 1.05, 9.8]]}}, "density": {"method": "The volume that VASP's r²SCAN gave after the learned potential's quench.", "known_error": "Against 31 measured amorphous metals it was 3% high on average, and its root-mean-square error in a change was 9%.", "g_per_cm3": 8.1}}